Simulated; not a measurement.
{"formula": "NiSiAsP2", "space_group": "Cm", "property": "relaxed structure and formation energy", "method": {"name": "r²SCAN", "program": "dft", "known_error": "On compounds other than oxides and halides in our tests, it missed measured formation enthalpies by 0.06 eV per atom and volumes by 1.6% on average. Its competing phases and elements may have used any of our builds. Put on one zero, their energies agreed within 0.13 meV per atom in nine of ten, but about one magnetic run in fifty ended in another state."}, "notes": ["A learned potential took the relaxation's first steps, and DFT finished it. No distortion of lower symmetry was looked for, except any that an order of spins or orbitals brings, so the crystal may be unstable against one.", "The hull is built from a list of measured and predicted phases of these elements, in the same method. Most of those were relaxed by a learned potential and then loosely by DFT, which in a few left the potential's cell as it was.", "In our tests the cohesive energies of 22 transition metals missed by 0.4 eV per atom on average, and a compound carries its elements' errors in proportion.", "The states at the Fermi level are averaged over about 0.1 eV.", "A label such as P1 counts that element's sites, in the structure's order.", "Our list of phases has no other structure of this formula, so none was compared."], "values": {"formation_energy_eV_per_atom": -0.21, "energy_above_hull_meV_per_atom": 103, "cohesive_energy_eV_per_atom": 4.0, "band_gap_eV": 0.0, "states_at_fermi_level_per_eV_per_atom": 0.31, "unenhanced_sommerfeld_coefficient_mJ_per_K2_per_mol_of_atoms": 0.73, "density_g_per_cm3": 4.54, "volume_Å3_per_atom": 16.34, "magnetic_order": "none", "dimensions_of_bonding": 3, "is_polar": true, "nearest_neighbours_Å": {"P–P": 2.25, "Ni–Si": 2.27, "As–P": 2.35}, "neighbours": {"Ni": "1 Si at 2.27 Å, 4 P (2 at 2.31 and 2 at 2.34 Å) and 1 As at 2.40 Å", "Si": "1 Ni at 2.27 Å, 1 P at 2.29 Å and 2 As at 2.38 Å [SiPAs₂, with angles of 95 and 99°]", "As": "1 P at 2.35 Å, 2 Si at 2.38 Å and 1 Ni at 2.40 Å", "P1": "1 P at 2.25 Å, 1 Si at 2.29 Å and 2 Ni at 2.34 Å", "P2": "1 P at 2.25 Å, 2 Ni at 2.31 Å and 1 As at 2.35 Å"}, "shortest_distances_of_other_pairs_Å": {"Ni–Ni": 3.61, "Si–Si": 3.61}, "lowest_mixture_of_other_formulas": [{"formula": "NiP2", "space_group": "Pnnm", "share_of_atoms": 0.45, "formation_energy_eV_per_atom": -0.436, "structure_is_by_analogy": true}, {"formula": "SiAs2", "space_group": "Pbam", "share_of_atoms": 0.3, "formation_energy_eV_per_atom": -0.113, "structure_is_from": "the Materials Project"}, {"formula": "NiSi3P4", "space_group": "I-42m", "share_of_atoms": 0.2, "formation_energy_eV_per_atom": -0.297, "structure_is_from": "the Materials Project"}, {"formula": "NiSi", "space_group": "Pnma", "share_of_atoms": 0.05, "formation_energy_eV_per_atom": -0.475, "structure_is_from": "the Materials Project"}], "energy_above_that_mixture_meV_per_atom": 103}, "structure": {"cell": {"a": 10.098, "b": 3.612, "c": 4.716, "beta": 108.14}, "sites": [["Ni", "2a", 0, 0, 0], ["Si", "2a", 0.2233, 0, 0.3085], ["As", "2a", 0.7679, 0, 0.6555], ["P", "2a", 0.4413, 0, 0.2543], ["P", "2a", 0.5525, 0, 0.7486]], "relaxed_in": "r²SCAN", "before_relaxation": {"source": "a calculated one from the Alexandria database", "space_group": "Cm", "cell": {"a": 10.155, "b": 3.642, "c": 4.712, "beta": 107.54}, "sites": [["Ni", "2a", 0, 0, 0], ["Si", "2a", 0.2236, 0, 0.3042], ["As", "2a", 0.7682, 0, 0.6552], ["P", "2a", 0.4423, 0, 0.2525], ["P", "2a", 0.5514, 0, 0.7493]]}}, "notes_on_the_results": {"notes": ["Through its 4 P, Ni shares edges with 2 Ni. That count leaves out Si and As.", "The formation energy is relative to ferromagnetic fcc Ni, diamond Si, black As (not its usual form) and black P (measured enthalpies usually start from red P or else from white P, which lies higher).", "The NiP₂ in the mixture lies 20 meV per atom below a measured form, which is in space group C2/c (COD 1526196).", "No lower state came from starting with parallel or opposed spins."]}, "run_times": {"relaxation_and_ground_state": ["The learned potential PET-OMat, first guess at the structure, which DFT may not use (5 atoms): 9 s on 4 vCPUs (Intel Xeon).", "r²SCAN single point, 9 runs (5 atoms): from 10 s (432 k-points, light settings) to 35 s (1,296 k-points) on 4 vCPUs (Intel Xeon), summing to 2.5 min.", "r²SCAN single point, 4 runs (10 atoms, spin-polarised, light settings): from 8 s to 26 s (both of those: 216 k-points) on 16 vCPUs (Intel Xeon), summing to 64 s.", "r²SCAN relaxation, 2 runs (5 atoms): 12 s (480 k-points, 6 steps) and 14 s (1,296 k-points, 3 steps) on 16 vCPUs (Intel Xeon).", "r²SCAN single point with band energies (5 atoms, 576 k-points, bands at 668 k-points): 12 s on 16 vCPUs (AMD EPYC).", "Together these used 38 vCPU-minutes."]}}